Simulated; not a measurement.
{"formula": "LaIr3", "space_group": "R-3m", "property": "relaxed structure and ground state", "method": {"name": "revPBE+D3", "program": "dft", "in_general": "The crystal is relaxed with density functional theory in a plane-wave PAW code, using revPBE+D3, with spin. That is revPBE, a GGA functional, with the D3(BJ) correction for dispersion forces. DFT starts from a learned potential's guess (PET-MAD or PET-OMat) where that lies near the starting structure, and from the starting structure too where the guess goes far. A few collinear magnetic orders are tried wherever a moment survives, and the relaxation keeps the starting symmetry unless such an order lowers it. All this is at 0 K, for perfectly ordered crystals, without zero-point energy, spin–orbit coupling or a Hubbard U."}, "structure": {"cell": {"a": 5.336, "c": 26.364}, "sites": [["La", "3a", 0, 0, 0], ["La", "6c", 0, 0, 0.1402], ["Ir", "3b", 0, 0, 0.5], ["Ir", "6c", 0, 0, 0.332], ["Ir", "18h", 0.1652, 0.8348, 0.414]], "relaxed_in": "revPBE+D3", "starting_structure": "a calculated one from the Materials Project", "before_relaxation": {"space_group": "R-3m", "cell": {"a": 5.393, "c": 26.583}, "sites": [["La", "3a", 0, 0, 0], ["La", "6c", 0, 0, 0.1396], ["Ir", "3b", 0, 0, 0.5], ["Ir", "6c", 0, 0, 0.3313], ["Ir", "18h", 0.1641, 0.8359, 0.4134]]}}, "values": {"volume_Å3_per_atom": 18.06, "density_g_per_cm3": 16.45, "formation_energy_eV_per_atom": -0.446, "band_gap_eV": 0.0, "magnetic_order": "none"}, "notes_on_the_results": {"notes": ["Relaxed LaIr₃: space group R-3m, 12 atoms in the primitive cell, 18.06 Å³ per atom, 16.45 g/cm³", "Neighbours: La1 has 18 Ir (6 at 3.08 and 12 at 3.41 Å) and 2 La at 3.70 Å. La2 has 12 Ir (6 at 3.10, 3 at 3.16 and 3 at 3.35 Å) and 4 La (3 at 3.38 and 1 at 3.70 Å). Ir1 has 6 Ir at 2.73 Å and 6 La at 3.16 Å [icosahedron]. Ir2 has 9 Ir (3 at 2.61, 3 at 2.65 and 3 at 3.08 Å) and 3 La at 3.08 Å. Ir3 has 7 Ir at 2.61 to 2.73 Å and 5 La (2 at 3.10, 1 at 3.35 and 2 at 3.41 Å) [icosahedron].", "Formation energy: −0.446 eV per atom, from double hcp La (space group P6_3/mmc) and fcc Ir (space group Fm-3m).", "Magnetism: no moments. No lower state came from starting with parallel or opposed spins.", "Band gap (revPBE+D3): none, so it is a metal. The density of states at the Fermi level, averaged over about 0.1 eV, is 0.95 per eV per atom."]}, "run_times": {"this_calculation": ["revPBE+D3 single point, 18 runs (12 atoms): from 7 s (49 k-points, spin-polarised) to 34 s (196 k-points, spin-polarised, light settings) on 4 vCPUs, summing to 5.9 min.", "revPBE+D3 single point, 3 runs (12 atoms, 196 k-points, spin-polarised, light settings): 15 to 26 s each on 16 vCPUs, summing to 62 s.", "revPBE+D3 relaxation (12 atoms, 196 k-points, 6 steps): 15 s on 4 vCPUs (AMD EPYC).", "revPBE+D3 single point with band energies (12 atoms, 242 k-points, bands at 98 k-points): 19 s on 4 vCPUs (AMD EPYC).", "s-dftd3, D3 dispersion energies at several volumes (12 atoms): 1 s on 4 vCPUs (AMD EPYC).", "Together these used 42 vCPU-minutes."]}}